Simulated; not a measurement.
{"formula": "Ba5(BO3)3(CN)", "space_group": "C222_1", "property": "dielectric response", "method": {"name": "r²SCAN perturbation theory, at 0 K", "program": "dft", "known_error": "In our tests against measurements, in r²SCAN, electronic permittivities of main-group and closed-shell compounds were typically 4% too high (65 crystals), and static ones under 20 were 4% off (85, mostly measured at room temperature)."}, "notes": ["The indices and the reflectance, at normal incidence, hold well below the gap and above the vibrations, and the polarisability is by Clausius and Mossotti's relation. A single permittivity is a mean over directions, and the single index and the reflectance follow from the mean electronic permittivity. The principal indices are listed lowest first, and the birefringence is their spread.", "Tensors have x along a and y in the plane of a and b, and a Born tensor is that of the atom at its site's listed position, with a row for each direction of the field. An element's sites are numbered in the structure's order.", "The listed frequencies are harmonic, at Γ and transverse, with each degenerate set given once. Stability away from Γ wasn't calculated.", "The static permittivity is for a cell that keeps its shape, so it leaves out any part from a piezoelectric strain.", "The remaining notes are on the crystal's structure and ground state.", "The gap in r²SCAN is typically 20 to 30% too narrow, by our tests."], "structure": {"cell": {"a": 10.475, "b": 14.746, "c": 8.013}, "sites": [["Ba", "4a", 0.2412, 0, 0], ["Ba", "4b", 0, 0.3609, 0.25], ["Ba", "4b", 0, 0.6449, 0.25], ["Ba", "8c", 0.1361, 0.1282, 0.434], ["B", "4a", 0.6268, 0, 0], ["B", "8c", 0.1948, 0.2102, 0.0306], ["C", "4b", 0, 0.8835, 0.25], ["O", "4a", 0.494, 0, 0], ["O", "8c", 0.1209, 0.1484, 0.117], ["O", "8c", 0.1448, 0.2941, 0.9912], ["O", "8c", 0.1799, 0.3119, 0.488], ["O", "8c", 0.1909, 0.4984, 0.1511], ["N", "4b", 0, 0.9629, 0.25]], "relaxed_in": "r²SCAN", "starting_structure": "a calculated one from the Materials Project"}, "values": {"static_permittivity": 11.7, "electronic_permittivity": 3.08, "ionic_permittivity": 8.63, "refractive_index": 1.76, "principal_refractive_indices": [1.74, 1.759, 1.767], "birefringence": 0.027, "reflectance_below_the_gap": 0.075, "electronic_polarisability_Å3_per_formula_unit": 30.3, "static_permittivity_tensor": [[10.2, 0, 0], [0, 12.4, 0], [0, 0, 12.6]], "electronic_permittivity_tensor": [[3.09, 0, 0], [0, 3.12, 0], [0, 0, 3.03]], "born_charges_e": [{"site": "Ba1", "mean": 2.7, "tensor": [[2.65, 0, 0], [0, 2.89, 0.27], [0, 0.33, 2.57]]}, {"site": "Ba2", "mean": 2.66, "tensor": [[2.49, 0, -0.08], [0, 2.56, 0], [-0.14, 0, 2.94]]}, {"site": "Ba3", "mean": 2.65, "tensor": [[2.51, 0, -0.29], [0, 2.47, 0], [-0.34, 0, 2.98]]}, {"site": "Ba4", "mean": 2.62, "tensor": [[2.88, -0.11, 0.13], [-0.05, 2.49, 0.02], [0.14, 0.01, 2.5]]}, {"site": "B1", "mean": 1.87, "tensor": [[2.5, 0, 0], [0, 0.56, 0.13], [0, -0.03, 2.55]]}, {"site": "B2", "mean": 2.0, "tensor": [[2.5, -0.35, -0.67], [-0.29, 2.6, -0.83], [-0.73, -0.91, 0.92]]}, {"site": "C", "mean": -0.41, "tensor": [[-0.55, 0, -0.14], [0, -0.03, 0], [-0.16, 0, -0.66]]}, {"site": "O1", "mean": -1.99, "tensor": [[-2.67, 0, 0], [0, -1.56, -0.01], [0, 0.04, -1.74]]}, {"site": "O2", "mean": -2.04, "tensor": [[-2.05, -0.18, 0.36], [-0.26, -2.05, 0.37], [0.41, 0.36, -2.03]]}, {"site": "O3", "mean": -2.01, "tensor": [[-2.06, 0.44, -0.02], [0.46, -2.42, 0.44], [-0.01, 0.45, -1.55]]}, {"site": "O4", "mean": -1.97, "tensor": [[-2.51, 0.33, -0.41], [0.27, -2.0, -0.05], [-0.42, -0.08, -1.39]]}, {"site": "O5", "mean": -1.92, "tensor": [[-1.88, -0.18, -0.31], [-0.18, -1.47, -0.04], [-0.3, 0.01, -2.4]]}, {"site": "N", "mean": -0.87, "tensor": [[-0.68, 0, -0.06], [0, -1.17, 0], [-0.05, 0, -0.74]]}], "infrared_active_frequencies_cm-1": [53, 56, 56, 63, 65, 67, 72, 73, 75, 78, 82, 85, 95, 102, 108, 108, 114, 114, 115, 118, 119, 127, 128, 129, 132, 136, 137, 137, 151, 151, 155, 162, 166, 176, 178, 182, 186, 186, 187, 191, 197, 199, 202, 209, 210, 218, 219, 224, 224, 240, 243, 250, 263, 265, 289, 296, 320, 326, 563, 572, 573, 574, 578, 582, 584, 584, 586, 747, 753, 756, 773, 774, 896, 903, 905, 906, 1186, 1191, 1218, 1221, 1222, 1236, 1239, 1252, 1273, 2120], "permittivity_that_each_adds": [0.02, 0.02, 0.48, 0.02, 0.13, 0.0, 0.86, 0.04, 0.27, 0.03, 0.18, 0.01, 0.01, 0.0, 0.0, 0.01, 0.36, 0.26, 0.06, 0.0, 0.08, 0.16, 0.43, 0.0, 0.06, 0.01, 0.0, 0.27, 0.93, 0.0, 0.01, 0.03, 0.06, 0.11, 0.01, 1.36, 0.0, 0.89, 0.03, 0.04, 0.03, 0.0, 0.17, 0.02, 0.11, 0.11, 0.0, 0.04, 0.18, 0.02, 0.04, 0.07, 0.0, 0.19, 0.04, 0.01, 0.0, 0.0, 0.0, 0.0, 0.0, 0.01, 0.0, 0.01, 0.0, 0.0, 0.0, 0.02, 0.0, 0.0, 0.0, 0.02, 0.0, 0.0, 0.0, 0.0, 0.12, 0.01, 0.01, 0.05, 0.0, 0.01, 0.0, 0.01, 0.08, 0.0], "other_optical_frequencies_cm-1": [69, 76, 90, 102, 114, 122, 139, 162, 172, 192, 208, 212, 233, 253, 281, 567, 588, 594, 748, 899, 907, 1183, 1203, 1257, 2120], "highest_polar_longitudinal_frequency_cm-1": 2120}, "ground_state": {"method": "r²SCAN", "program": "dft", "energy_above_hull_meV_per_atom": 20, "magnetic_order": "none"}, "notes_on_the_results": {"notes": ["Of the 8.63 that the ions add to the mean permittivity, 1.36 comes from the vibration at 182 cm⁻¹ (kinetic energy 71% O, 17% Ba and 10% B), 0.93 from that at 151 cm⁻¹ (62% O and 21% Ba) and 0.89 from that at 186 cm⁻¹ (65% O and 18% Ba). The lowest vibration that adds 0.1 or more is at 56 cm⁻¹ (84% Ba and 13% O), and adds 0.48. The polar vibrations' mean frequency, weighted by what each adds and taken over inverse squares, is 111 cm⁻¹.", "The lowest optical vibration's kinetic energy is 85% Ba, and the highest one's 54% C and 46% N."]}, "run_times": {"this_property": ["r²SCAN DFPT Γ-point phonons, permittivity and Born charges with their ground state (38 atoms, 3×3×3 k-mesh, further k-points of its own for the field's response): 4.8 min on 16 vCPUs (AMD EPYC)."]}}